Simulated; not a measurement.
{"formula": "SrMn2As2", "space_group": "P-3m1", "property": "sound speeds, the Debye temperature, and rough estimates of the thermal conductivity", "method": {"name": "Christoffel's equation for sound, starting from the crystal as relaxed in optB86b-vdW", "program": "VASP 6.6.1", "run_in": "optB86b-vdW", "by_quantity": ["Debye temperature, longitudinal speed of sound, transverse speed of sound: optB86b-vdW, from the elastic constants"], "in_general": "The elastic constants, from strained cells in the ground state's own method, give the speeds and the Debye temperature. Cahill's model gives the conductivity of a glass, and Slack's formula a rough one for the crystal, with no scattering calculated and the anharmonicity guessed from Poisson's ratio. In our test on 51 measured crystals, with r²SCAN's elastic constants, Slack's was typically off by a factor of 2.6, either way. The ground state's own program gives the stresses. Our own scripts fit the elastic constants to them, and apply the published formulas."}, "values": {"longitudinal_sound_speed_of_a_polycrystal_in_km/s": 4.32, "shear_sound_speed_of_a_polycrystal_in_km/s": 2.55, "Debye_mean_of_the_sound_speeds_in_km/s": 2.8, "highest_sound_speed_in_any_direction_in_km/s": 4.73, "lowest_sound_speed_in_any_direction_in_km/s": 2.11, "acoustic_impedance_of_a_polycrystal_in_MRayl": 22.9, "Debye_temperature_from_the_elastic_constants_in_K": 298, "least_lattice_thermal_conductivity_at_300_K_by_Cahill's_model_in_W/(m_K)": 0.63, "lattice_thermal_conductivity_at_300_K_by_Slack's_formula_in_W/(m_K)": null}, "structure": {"cell": {"a": 4.18, "c": 7.207}, "sites": [["Sr", "1a", 0, 0, 0], ["Mn", "2d", "1/3", "2/3", 0.389], ["As", "2d", "1/3", "2/3", 0.7248]], "relaxed_in": "optB86b-vdW", "starting_structure": "a calculated one from the Materials Project"}, "notes_on_the_results": {"notes": ["Sound, from the elastic constants by VASP's optB86b-vdW: in a polycrystal 4.32 km/s lengthwise and 2.55 in shear, from a bulk modulus of 53.0 GPa, a shear modulus of 34.4 GPa and a density of 5.29 g/cm³. Its acoustic impedance is 22.9 MRayl.", "The three waves' speeds in km/s are 4.19, 3.03 and 2.11 along a; 4.60, 2.76 and 2.76 along c. Over all directions they range from 2.11 to 4.73.", "Debye temperature: 298 K, from a mean speed of 2.80 km/s, which is over the single crystal's directions and weights the slowest waves most.", "Cahill's model gives 0.63 W/(m K) at 300 K for the conductivity that its lattice would have as a glass, which is roughly the least that it could have.", "In optB86b-vdW it is a metal, whose electrons carry and scatter heat, so Slack's estimate is left out."]}, "run_times": {"this_calculation": ["The learned potential PET-OMat, finite-difference Hessian to precondition DFT's relaxation, 5 runs (5 atoms): 8 to 12 s each on 4 vCPUs, summing to 46 s.", "VASP, optB86b-vdW relaxation in a fixed cell for the elastic constants, 5 runs (5 atoms, 2,560 k-points, spin-polarised): from 19 min (4 steps) to 2.4 h (7 steps) on 16 vCPUs (AMD EPYC), summing to 8.8 h.", "Together these used 141 vCPU-hours."]}}